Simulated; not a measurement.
{"formula": "BaTi(AsO4)2", "space_group": "P-3", "property": "band gap", "method": {"name": "HSE06, without phonons or spin–orbit coupling, but for the values that name the coupling", "program": "dft"}, "notes": ["HSE06's band edges were sought on its k-mesh, at points where the ground state's bands lie at or near their edges, and where its own levels pointed to a narrower gap. So a place that symmetry doesn't fix is usually taken from those bands, and is only rough.", "Coordinates of k are in the reciprocal axes of the conventional cell."], "values": {"band_gap_eV": 4.61, "gap_type": "indirect", "valence_top_at": "near k = (0.33, 0.33, 0.12)", "conduction_bottom_at": "M", "least_direct_gap_eV": 4.78, "least_direct_gap_at": "near k = (0.41, 0.13, 0.1)", "band_gap_with_spin_orbit_eV": 4.6}, "structure": {"cell": {"a": 5.104, "c": 7.653}, "sites": [["Ba", "1a", 0, 0, 0], ["Ti", "1b", 0, 0, 0.5], ["As", "2d", "1/3", "2/3", 0.2773], ["O", "2d", "1/3", "2/3", 0.0606], ["O", "6g", 0.0527, 0.3257, 0.3464]], "relaxed_in": "r²SCAN", "starting_structure": "a calculated one from the Alexandria database"}, "ground_state": {"method": "r²SCAN", "program": "dft", "energy_above_hull_meV_per_atom": 14, "band_gap_eV": 3.3, "magnetic_order": "none"}, "notes_on_the_results": {"notes": ["The gap with spin–orbit coupling is HSE06's, less the 0.01 eV that the coupling takes from the gap in r²SCAN on this structure.", "The remaining notes are on the crystal's structure and ground state.", "The crystal lies 14 meV per atom above another structure of this formula, one from the Materials Project in space group C2/m."], "on_the_method": {"known_error": "In our tests on 35 oxides of early transition metals to which it gave over 4 eV, HSE06's gap was always wider than the measured one, mostly an edge of absorption, by 1.0 eV on average."}}, "run_times": {"this_property": ["HSE06 single point with band energies (12 atoms, 36 k-points, bands at 4 k-points): 18 s on 16 vCPUs (Intel Xeon).", "r²SCAN+SOC single point with band energies (12 atoms, 75 k-points, with a search for the band edges over many further k-points): 11 s on 16 vCPUs (Intel Xeon).", "Together these used 7.7 vCPU-minutes.", "Of these, the runs added for a study of the band edges with spin–orbit coupling (methods run: r²SCAN+SOC) used 2.9 vCPU-minutes.", "A calculation may also rest on runs that weren't added for it."]}}